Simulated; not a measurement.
{"formula": "CaIn2Si2O8", "space_group": "P2_1/c", "property": "spontaneous polarisation and its reversal", "method": {"name": "the symmetry of the structure as r²SCAN relaxed it, within 0.03 Å", "program": "dft", "known_error": "A shallow polar well can be lost in this method, as that of SbSI, a real ferroelectric, was in our tests."}, "notes": ["The remaining notes are on the crystal's structure and ground state.", "The gap in r²SCAN is typically 20 to 30% too narrow, by our tests."], "values": {"spontaneous_polarisation_μC_per_cm2": 0}, "structure": {"cell": {"a": 5.008, "b": 8.977, "c": 9.21, "beta": 114.87}, "sites": [["Ca", "2a", 0, 0, 0], ["In", "4e", 0.0616, 0.1099, 0.66], ["Si", "4e", 0.3578, 0.6722, 0.2427], ["O", "4e", 0.1861, 0.6698, 0.7136], ["O", "4e", 0.2564, 0.5516, 0.3426], ["O", "4e", 0.2606, 0.5823, 0.0714], ["O", "4e", 0.289, 0.1983, 0.1651]], "relaxed_in": "r²SCAN", "starting_structure": "a calculated one from the Open Quantum Materials Database"}, "ground_state": {"method": "r²SCAN", "program": "dft", "energy_above_hull_meV_per_atom": 83, "magnetic_order": "none"}, "notes_on_the_results": {"notes": ["The polar starting structure relaxes into one that isn't polar, and so has nothing to reverse.", "The remaining notes are on the crystal's structure and ground state.", "The crystal's relaxation began in space group P2_1 with 26 atoms in the primitive cell, and ended within 0.03 Å of the higher symmetry of space group P2_1/c."]}}